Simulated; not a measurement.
{"series": "Ions by the loss of F from TaHₙF3, in the gas", "what_changes": "the number of H ligands, n", "about": "These values are gathered from the members' own records, and the series may have further members that aren't given here. A pair of members is compared in the methods that have both. The methods disagree on it if two put it in opposite orders, each by more than any stated margin, and it's otherwise too close to tell if one is within that margin. Signs are counted likewise. A percentage is null where the mean size is within the margin. Agreement between methods doesn't show that they're right.", "quantities": [{"quantity": "the threshold at 0 K of dissociative attachment, with the electron on what is lost, in eV", "methods_and_checks": ["A threshold is the least energy that an electron has to bring for the parts at rest, with no barrier or resonance calculated, and a negative one means that the step gives out energy. Single points in PySCF, in a triple-zeta basis with diffuse functions (quadruple zeta for CCSD(T)), on ωB97X-D3(BJ) structures, with a shared spin–orbit shift and, unless the value is vertical, zero-point energy. A member may never have been made. Each ion has the lowest form that any start reached. Other isomers weren't searched for, and may lie lower. Thresholds of attachment aren't checked against measurements."], "members": [{"member": "e⁻ + TaF3 → TaF2 + F⁻", "note": "The methods disagree on the spin of TaF2: the doublet is lower in ωB97M-V, by up to 0.05 eV. The relaxed TaF2 is taken as the quartet in every method.", "ωB97M-V": 3.37, "PBE0-D3(BJ)": 3.1, "r²SCAN-D4": 3.19, "B2GP-PLYP-D3(BJ)": 3.25, "CCSD(T)": 3.25}, {"member": "e⁻ + TaHF3 → TaHF2 + F⁻", "note": "The singlet of TaHF2 lies too close to its triplet to be sure of its spin.", "ωB97M-V": 2.69, "PBE0-D3(BJ)": 2.66, "r²SCAN-D4": 2.82, "B2GP-PLYP-D3(BJ)": 2.67, "CCSD(T)": 2.64}, {"member": "e⁻ + TaH2F3 → TaH2F2 + F⁻", "ωB97M-V": 2.38, "PBE0-D3(BJ)": 2.46, "r²SCAN-D4": 2.65, "B2GP-PLYP-D3(BJ)": 2.45, "CCSD(T)": 2.42}], "agreement": {"margin": 0.05, "all methods": {"on_each_member's_sign": {"agree": 3, "disagree": 0}, "on_each_pair's_order": {"agree": 3, "disagree": 0}}, "PBE0-D3(BJ) against ωB97M-V": {"on_each_member's_sign": {"agree": 3, "disagree": 0}, "on_each_pair's_order": {"agree": 3, "disagree": 0}, "mean_difference": -0.0733, "mean_absolute_difference_as_percent_of_the_mean_size": 4.5, "mean_absolute_difference_in_changes_between_members_as_percent_of_their_mean_size": 35.4}, "r²SCAN-D4 against ωB97M-V": {"on_each_member's_sign": {"agree": 3, "disagree": 0}, "on_each_pair's_order": {"agree": 3, "disagree": 0}, "mean_difference": 0.0733, "mean_absolute_difference_as_percent_of_the_mean_size": 6.9, "mean_absolute_difference_in_changes_between_members_as_percent_of_their_mean_size": 45.5}, "B2GP-PLYP-D3(BJ) against ωB97M-V": {"on_each_member's_sign": {"agree": 3, "disagree": 0}, "on_each_pair's_order": {"agree": 3, "disagree": 0}, "mean_difference": -0.0233, "mean_absolute_difference_as_percent_of_the_mean_size": 2.5, "mean_absolute_difference_in_changes_between_members_as_percent_of_their_mean_size": 19.2}, "CCSD(T) against ωB97M-V": {"on_each_member's_sign": {"agree": 3, "disagree": 0}, "on_each_pair's_order": {"agree": 3, "disagree": 0}, "mean_difference": -0.0433, "mean_absolute_difference_as_percent_of_the_mean_size": 2.5, "mean_absolute_difference_in_changes_between_members_as_percent_of_their_mean_size": 16.2}}}, {"quantity": "the threshold at 0 K of dissociative ionisation, in eV", "methods_and_checks": ["A threshold is the least energy that an electron has to bring for the parts at rest, with no barrier or resonance calculated, and a negative one means that the step gives out energy. Single points in PySCF, in a triple-zeta basis with diffuse functions (quadruple zeta for CCSD(T)), on ωB97X-D3(BJ) structures, with a shared spin–orbit shift and, unless the value is vertical, zero-point energy. A member may never have been made. Each ion has the lowest form that any start reached. Other isomers weren't searched for, and may lie lower. The check that follows covers only the members that are marked as within it. On 16 measured thresholds of dissociative ionisation (of halomethanes, three hydrides and three carbonyls), ωB97M-V is off by a mean of 0.25 eV (2.1%), which passes the limit of 3% that was set beforehand, as do its trends."], "members": [{"member": "e⁻ + TaF3 → TaF2⁺ + F + 2 e⁻", "ωB97M-V": 14.69, "PBE0-D3(BJ)": 14.42, "r²SCAN-D4": 14.5, "B2GP-PLYP-D3(BJ)": 14.64, "CCSD(T)": 14.71}, {"member": "e⁻ + TaHF3 → TaHF2⁺ + F + 2 e⁻", "ωB97M-V": 14.14, "PBE0-D3(BJ)": 14.05, "r²SCAN-D4": 14.21, "B2GP-PLYP-D3(BJ)": 14.12, "CCSD(T)": 14.14}, {"member": "e⁻ + TaH2F3 → TaH2F2⁺ + F + 2 e⁻", "ωB97M-V": 13.8, "PBE0-D3(BJ)": 13.73, "r²SCAN-D4": 13.93, "B2GP-PLYP-D3(BJ)": 13.82, "CCSD(T)": 13.83}], "agreement": {"margin": 0.05, "all methods": {"on_each_member's_sign": {"agree": 3, "disagree": 0}, "on_each_pair's_order": {"agree": 3, "disagree": 0}}, "PBE0-D3(BJ) against ωB97M-V": {"on_each_member's_sign": {"agree": 3, "disagree": 0}, "on_each_pair's_order": {"agree": 3, "disagree": 0}, "mean_difference": -0.143, "mean_absolute_difference_as_percent_of_the_mean_size": 1.0, "mean_absolute_difference_in_changes_between_members_as_percent_of_their_mean_size": 22.5}, "r²SCAN-D4 against ωB97M-V": {"on_each_member's_sign": {"agree": 3, "disagree": 0}, "on_each_pair's_order": {"agree": 3, "disagree": 0}, "mean_difference": 0.00333, "mean_absolute_difference_as_percent_of_the_mean_size": 0.9, "mean_absolute_difference_in_changes_between_members_as_percent_of_their_mean_size": 36.0}, "B2GP-PLYP-D3(BJ) against ωB97M-V": {"on_each_member's_sign": {"agree": 3, "disagree": 0}, "on_each_pair's_order": {"agree": 3, "disagree": 0}, "mean_difference": -0.0167, "mean_absolute_difference_as_percent_of_the_mean_size": 0.2, "mean_absolute_difference_in_changes_between_members_as_percent_of_their_mean_size": 7.9}, "CCSD(T) against ωB97M-V": {"on_each_member's_sign": {"agree": 3, "disagree": 0}, "on_each_pair's_order": {"agree": 3, "disagree": 0}, "mean_difference": 0.0167, "mean_absolute_difference_as_percent_of_the_mean_size": 0.1, "mean_absolute_difference_in_changes_between_members_as_percent_of_their_mean_size": 3.4}}}, {"quantity": "the threshold at 0 K of dissociative attachment, with the electron on what remains, in eV", "methods_and_checks": ["A threshold is the least energy that an electron has to bring for the parts at rest, with no barrier or resonance calculated, and a negative one means that the step gives out energy. Single points in PySCF, in a triple-zeta basis with diffuse functions (quadruple zeta for CCSD(T)), on ωB97X-D3(BJ) structures, with a shared spin–orbit shift and, unless the value is vertical, zero-point energy. A member may never have been made. Each ion has the lowest form that any start reached. Other isomers weren't searched for, and may lie lower. Thresholds of attachment aren't checked against measurements."], "members": [{"member": "e⁻ + TaF3 → TaF2⁻ + F", "note": "The methods disagree on the spin of TaF2⁻: the singlet is lower in r²SCAN-D4, by up to 0.10 eV. The relaxed TaF2⁻ is taken as the triplet in every method.", "ωB97M-V": 5.19, "PBE0-D3(BJ)": 5.11, "r²SCAN-D4": 5.4, "B2GP-PLYP-D3(BJ)": 5.22, "CCSD(T)": 5.14}, {"member": "e⁻ + TaHF3 → TaHF2⁻ + F", "ωB97M-V": 5.18, "PBE0-D3(BJ)": 5.14, "r²SCAN-D4": 5.36, "B2GP-PLYP-D3(BJ)": 5.17, "CCSD(T)": 5.02}, {"member": "e⁻ + TaH2F3 → TaH2F2⁻ + F", "note": "The triplet of TaH2F2⁻ lies too close to its singlet to be sure of its spin.", "ωB97M-V": 5.02, "PBE0-D3(BJ)": 5.08, "r²SCAN-D4": 5.34, "B2GP-PLYP-D3(BJ)": 5.11, "CCSD(T)": 4.97}], "agreement": {"margin": 0.05, "all methods": {"on_each_member's_sign": {"agree": 3, "disagree": 0}, "on_each_pair's_order": {"agree": 0, "disagree": 0, "too_close_to_tell": 3}}, "PBE0-D3(BJ) against ωB97M-V": {"on_each_member's_sign": {"agree": 3, "disagree": 0}, "on_each_pair's_order": {"agree": 1, "disagree": 0, "too_close_to_tell": 2}, "mean_difference": -0.02, "mean_absolute_difference_as_percent_of_the_mean_size": 1.2, "mean_absolute_difference_in_changes_between_members_as_percent_of_their_mean_size": 82.4}, "r²SCAN-D4 against ωB97M-V": {"on_each_member's_sign": {"agree": 3, "disagree": 0}, "on_each_pair's_order": {"agree": 1, "disagree": 0, "too_close_to_tell": 2}, "mean_difference": 0.237, "mean_absolute_difference_as_percent_of_the_mean_size": 4.6, "mean_absolute_difference_in_changes_between_members_as_percent_of_their_mean_size": 82.4}, "B2GP-PLYP-D3(BJ) against ωB97M-V": {"on_each_member's_sign": {"agree": 3, "disagree": 0}, "on_each_pair's_order": {"agree": 2, "disagree": 0, "too_close_to_tell": 1}, "mean_difference": 0.0367, "mean_absolute_difference_as_percent_of_the_mean_size": 0.8, "mean_absolute_difference_in_changes_between_members_as_percent_of_their_mean_size": 58.8}, "CCSD(T) against ωB97M-V": {"on_each_member's_sign": {"agree": 3, "disagree": 0}, "on_each_pair's_order": {"agree": 1, "disagree": 0, "too_close_to_tell": 2}, "mean_difference": -0.0867, "mean_absolute_difference_as_percent_of_the_mean_size": 1.7, "mean_absolute_difference_in_changes_between_members_as_percent_of_their_mean_size": 64.7}}}]}